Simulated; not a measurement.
{"formula": "Hg2In2PaI6", "space_group": "C2/m", "property": "orbital make-up of the electronic states", "method": {"name": "r²SCAN+rVV10, with Löwdin's projections of the states", "program": "our DFT code", "known_error": "In our tests on 61 crystals, our DFT code and VASP agreed within 0.05 eV on a centre and 1 point on a share nine times in ten, but another choice of orbitals often changes a share by 10 to 60% of itself, and typically moves a centre by 0.1 eV, or by 0.3 for an early metal's d and 0.7 for a metal's p."}, "notes": ["Our DFT code projects the states on free atoms' orbitals, made orthogonal by Löwdin's method, and our own script averages over energy, so counts and shares are approximate.", "A shell's centre is the mean energy of the middle 80% of its filled states, over all its element's atoms, and its marks are the means around their 10% and 90% points. Its count includes its share of the bonds, so a formally empty shell has one too.", "Energies are from the valence-band top, and states are counted down to −12 eV, or −17 for Hg 5d, In 5s, In 5p, Pa 6d and I 5p. A shell may have gaps between its marks, so its centre is a mean and needn't be a level. Weight in a distant band can pull a mark far out, and the centre too.", "In reality the 5f states of Pa are much changed by spin–orbit coupling and by correlation, which are left out, so their figures are only a rough guide.", "The shares of the highest filled and the lowest empty state are means over any states that are degenerate with them. Those within 0.3 eV can differ, since a flatter band nearby can outweigh that state.", "The rest of the states lies in shells that aren't named, such as most elements' outer s, or in no orbital, as between the atoms. Most metals' empty p shells aren't projected on, so their neighbours' counts and shares take in part of that weight.", "The d shell of Pa is wide enough to take in part of the neighbours' states, so its weight in the filled states can be too high.", "These states are calculated without spin–orbit coupling, which would split Hg 5d, I 5p and In 5p.", "The remaining notes are on the crystal's structure and ground state.", "Few compounds of Pa have been made, so a missing competing phase is likelier than usual.", "A partly filled 5f shell has several states in r²SCAN, and a calculation can end in one that is up to 0.1 eV per atom above the lowest, with another gap and another ranking of the magnetic orders.", "r²SCAN puts the filled 5f levels of protactinium too high and the empty ones too low, so the real gap may be much wider than r²SCAN's, as it was by 1.5 to 2 eV in our tests of three dioxides.", "With spin–orbit coupling a gap in r²SCAN+rVV10 is usually too narrow, so it needn't be nearer the real one than the gap without.", "r²SCAN+rVV10 can choose the wrong magnetic order, or give one to a crystal that really has none."], "caution": "The crystal's structure or ground state is in some doubt; see the notes after the results.", "structure": {"cell": {"a": 7.605, "b": 16.209, "c": 8.729, "beta": 119.54}, "sites": [["Hg", "4g", 0, 0.1794, 0], ["In", "4h", 0, 0.3281, 0.5], ["Pa", "2c", 0, 0, 0.5], ["I", "4i", 0.2216, 0, 0.2889], ["I", "8j", 0.2737, 0.1337, 0.7404]], "relaxed_in": "r²SCAN+rVV10", "starting_structure": "a calculated one from the Alexandria database"}, "values": {"filled_shells": {"Hg 5d": {"electrons_per_atom": 10.0, "centre_eV": -5.42, "lower_mark_eV": -5.5, "upper_mark_eV": -5.3}, "In 5s": {"electrons_per_atom": 2.0, "centre_eV": -3.57, "lower_mark_eV": -5.4, "upper_mark_eV": -1.1}, "In 5p": {"electrons_per_atom": 1.0, "centre_eV": null, "lower_mark_eV": null, "upper_mark_eV": -1.9}, "Pa 6d": {"electrons_per_atom": 2.4, "centre_eV": null, "lower_mark_eV": null, "upper_mark_eV": -1.6}, "Pa 5f": {"electrons_per_atom": 1.8, "centre_eV": -0.85, "lower_mark_eV": -2.8, "upper_mark_eV": 0.0}, "I 5p": {"electrons_per_atom": 5.2, "centre_eV": -2.85, "lower_mark_eV": -4.3, "upper_mark_eV": -1.6}}, "shares_within_0.3_eV_of_the_valence_band_top_percent": {"Pa 5f": 99}, "shares_within_0.3_eV_of_the_conduction_band_bottom_percent": {"Pa 5f": 84, "I 5p": 11, "In 5p": 2, "the rest": 3}, "shares_of_the_highest_filled_state_percent": {"Pa 5f": 100}, "shares_of_the_lowest_empty_state_percent": {"Pa 5f": 77, "I 5p": 10, "In 5p": 10, "the rest": 3}}, "ground_state": {"method": "r²SCAN+rVV10", "program": "our DFT code", "energy_above_hull_meV_per_atom": 97, "magnetic_order": "antiferromagnetic", "kind_of_order_is_decided_in_this_method": false}, "notes_on_the_results": {"notes": ["Part of In 5p lies far down, among the s bands, which pull its lower mark down to −12.9 eV, and can pull its centre too, which comes out at −4.26 eV, so neither is given as a value.", "Part of Pa 6d lies far down, among the s bands, which pull its lower mark down to −13.0 eV, and can pull its centre too, which comes out at −4.42 eV, so neither is given as a value.", "The remaining notes are on the crystal's structure and ground state.", "The crystal's relaxation moved far from the starting structure.", "The crystal's strongest bonds, judged by their lengths, formed layers before its relaxation, and now form a three-dimensional network.", "The ground state's moments on protactinium are the spins alone, without the orbital moments that spin–orbit coupling brings. The real moments on protactinium, and their order, may be quite different, or they may vanish.", "The magnetic order is undecided, since the lowest states are too close to rank with confidence. The spins lie 7.6 Å or more apart and hardly couple, so they would be paramagnetic at all but the lowest temperatures.", "The ground state's band edges weren't searched for again with spin–orbit coupling, so its gap with that may be too wide."]}, "run_times": {"this_property": ["Our DFT code, r²SCAN+rVV10 single point with density of states (22 atoms, 48 k-points, 256-point k-mesh for the density of states, spin-polarised): 14 min on 16 vCPUs (Intel Xeon)."]}}